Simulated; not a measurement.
{"formula": "KInBr4", "space_group": "Pnna", "property": "point defect", "of": {"defect": "O on Br's site", "site": ["Br", "8e", 0.1521, 0.6923, 0.9549]}, "method": {"name": "r²SCAN+rVV10 supercell at one k-point, searched from several starting structures in PBEsol, corrected for its size, and set against HSE06's band edges", "program": "VASP 6.6.1, with our DFT code for the band edges and the permittivity, and pydefect 0.10.1 for the correction", "known_error": "Twenty-four acceptors' levels were 0.26 eV from measured ones on average, and mostly too deep; formation energies were 0.5 eV off for Schottky and Frenkel pairs, nearly all in halides, and a like calculation of neutral oxygen vacancies was 0.8 eV off."}, "notes": ["Charges from +3 to −1 were calculated, in a supercell of 48 atoms whose images lie 12.9 Å apart. There, at one mean-value k-point, away from Γ, VASP relaxed 18 defect structures with PBEsol, and then, with r²SCAN+rVV10, the best at each charge that the defect held. A relaxation stops, often at its first step in the second functional, once it is predicted to gain under 4 meV more in the first or 8 meV in the second, and that gain is counted. One that runs out of steps may have up to 50 meV left. The size correction (after Kumagai and Oba) uses a static permittivity of 5.0 to 5.7 by axis. Of two sites it is on the one that is lowest at a charge of −1, by 0.04 eV in PBEsol. Its other charges were started only there, and on another site its levels may differ.", "Only the nearest neighbours are listed, so longer bonds may be left out.", "The remaining notes are on the crystal's structure and ground state.", "The gap of a halide in r²SCAN+rVV10 is typically 25 to 35% too narrow, by our tests."], "caution": "Some of these results are doubtful; see the notes after them.", "values": {"stable_charges": null, "transition_levels": null, "formation_energy_with_fermi_level_at_valence_band_top_eV": null, "formation_energy_with_fermi_level_in_mid_gap_eV": null}, "structure": {"cell": {"a": 7.864, "b": 10.199, "c": 10.325}, "sites": [["K", "4d", 0.177, 0.25, 0.25], ["In", "4c", 0.25, 0, 0.6793], ["Br", "8e", 0.0049, 0.546, 0.3208], ["Br", "8e", 0.1521, 0.6923, 0.9549]], "relaxed_in": "r²SCAN+rVV10", "starting_structure": "a measured one from the Crystallography Open Database"}, "ground_state": {"method": "r²SCAN+rVV10", "program": "our DFT code", "energy_above_hull_meV_per_atom": 0, "magnetic_order": "none"}, "notes_on_the_results": {"notes": ["The band edges are HSE06's, by our DFT code, 4.1 eV apart. Aligned by the mean electrostatic potential, HSE06's valence-band top lies 0.46 eV below r²SCAN+rVV10's, and its conduction-band bottom 0.25 eV above r²SCAN+rVV10's, whose gap is 3.38 eV with the supercell's settings. Unless it is said below, a deep level stays put while those edges move, so its depth changes by that edge's shift.", "The defect's levels aren't settled, since at a charge of +3, +2 and +1 the whole cell rearranged. Started from the same rearrangement, the perfect supercell gains nothing that matters in PBEsol, so the rearrangement is the defect's own, and reaches too far for this cell.", "The study goes on without counting those runs of the defect, so none of the numbers below is settled. That leaves no calculated state at a charge of +3 and +2, though one there may be stable. It may lie far lower, so any formation energy below may be far too high, and any charge beyond those that were calculated is a guess. As the Fermi level rises through the gap, the defect's charge goes from 0 to −1. (0/−1) lies 1.55 eV above the valence-band top and 2.55 eV below the conduction-band bottom. A missing state could only deepen the acceptor level.", "At a charge of −1, it has 2 In at 2.00 to 2.12 Å and 2 K at 2.75 to 2.92 Å, where Br had 1 In at 2.52 Å and 2 K at 3.39 Å, and lies 1.3 Å off the site, and one K atom has moved 1.5 Å towards the defect's site. At a charge of 0, with one unpaired electron and 69% of the atoms' spin on one O, it has 2 In at 2.09 to 2.22 Å and 1 K at 2.84 Å, where Br had 1 In at 2.52 Å and 2 K at 3.39 Å (of which 1 K is now 4.71 Å away), and lies 1.9 Å off the site, and one Br atom has moved 2.0 Å towards the defect's site.", "Formation energy, not settled: 2.53 eV with the Fermi level in mid-gap (3.03 eV at the valence-band top and 0.48 eV at the conduction-band bottom), under the conditions of growth that favour the defect most, with chemical potentials, counted from the elements at 0 K, of −2.64 eV for O and −1.08 eV for Br, in equilibrium with Br₂ gas at 1000 K and 1 bar, solid K₃InBr₆ from Alexandria and solid In₂O₃ from the Materials Project.", "At a charge of 0 the defect can capture an electron from the conduction-band bottom, which frees 2.55 eV. Its luminescence isn't settled, since its levels aren't, so these numbers are only for information. The atoms then move, by 14.1 amu^½ Å in mass-weighted distance, and give 1.49 eV to phonons, so the emission peaks at 1.06 eV. Of that relaxation, 0.24 eV is the correction for the cell's size, mostly for the ions' polarisation beyond it. The motion and its forces are only those within the cell. By the forces that set off that motion, the phonons' mean energy is 25 meV, and so the Huang–Rhys factor is 60. That makes the band 0.45 eV wide at half its height in the cold, and 0.68 eV at 300 K. The two states' parabolas cross 0.19 eV up, which is the classical barrier to capture without light. Any error in HSE06's gap passes into these energies.", "At a charge of +3, +2 and +1 at least one starting structure didn't settle, or rearranged the whole cell, and is left out.", "These further numbers aren't settled. States at a charge of +3, +2 and +1 aren't counted, since the whole cell rearranged. If they are counted, then by r²SCAN+rVV10's own states, at +3, +2, +1, 0 and −1, (+3/+1) lies 0.20 eV above the valence-band top, (+1/0) lies 1.42 eV above the valence-band top and the uncounted state at a charge of +2 misses being stable by 0.17 eV."]}, "run_times": {"this_property": ["Our DFT code, r²SCAN single point (24 atoms, 3×3×3 k-mesh): 20 s on 4 vCPUs (AMD EPYC).", "Our DFT code, r²SCAN single point (24 atoms, 54 k-points): 12 s on 16 vCPUs (AMD EPYC).", "Our DFT code, r²SCAN single point with band energies (24 atoms, 3×3×3 k-mesh, bands at 47 k-points): 15 s on 16 vCPUs (AMD EPYC).", "Our DFT code, r²SCAN single point with band energies (24 atoms, 3×3×3 k-mesh, bands at 4 k-points): 34 s on 4 vCPUs (AMD EPYC).", "Our DFT code, HSE06 single point (24 atoms, 8 k-points): 1.8 min on 32 vCPUs (Intel Xeon).", "Our DFT code, r²SCAN single point with band energies (24 atoms, 36 k-points, bands at 4 k-points): 8 s on 16 vCPUs (AMD EPYC).", "Our DFT code, r²SCAN DFPT Γ-point phonons, permittivity and Born charges with their ground state (24 atoms, 3×3×3 k-mesh, further k-points of its own for the field's response): 1.8 min on 16 vCPUs (Intel Xeon).", "pydefect, finite-size charge corrections, 24 runs: 1 to 3 s each on 4 vCPUs, summing to 52 s.", "Its runs, timed or not, include those on the perfect crystal, and any on an element, but not those behind its hull of competing phases."]}}